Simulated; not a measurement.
{"formula": "Bi2Si3O9", "space_group": "P6_3/m", "property": "core-level shift in X-ray photoemission", "of": {"line": "Bi 4f", "reference": "bismuth, in space group 166"}, "method": {"name": "r²SCAN without spin–orbit coupling, with a core electron taken out of one atom in a supercell of 84 atoms, and the valence electrons relaxed (ΔSCF). Our own script subtracts the reference crystal's result", "program": "VASP 6.6.1, with our DFT code and pydefect 0.10.1 for a charged supercell's images", "known_error": "In our tests on 16 lines of oxides with a gap, 11 shifts were 0.4 to 1.5 eV above the measured ones, by 1.1 on average, and the others, which were Ti's and those of the narrow-gap Bi₂O₂Se, were up to 0.8 below them."}, "notes": ["The hole leaves the supercell charged. The screening part includes a correction of +0.58 eV for its periodic images, with the electrons' permittivity of 3.3 to 3.5 that our DFT code gives in r²SCAN.", "Counted from the valence band's top, as the known error's measurements of such crystals are too, a shift tells as much of that top as of the atom's charge. Counted from the Fermi level, as most spectra are, the line would lie higher by up to that top's real distance from the conduction band. The top is r²SCAN's, whose error differs between kinds of state, so a small shift between two crystals with unlike tops may be the functional's.", "A positive shift is a higher binding energy than the reference's. The initial-state part is from the level's depth in the ground state, and the screening part is positive where the hole is screened less well than in the reference. Satellites, vibrations and surfaces are left out.", "The level's depth is from the crystal's own cell, and the screening part from two runs of the supercell with the same settings, with the hole and without. There the hole's atom is a species of its own, and the others may have softer PAW files.", "The reference was calculated at its measured structure.", "The remaining notes are on the crystal's structure and ground state.", "With spin–orbit coupling a gap in r²SCAN is usually too narrow, so it needn't be nearer the real one than the gap without."], "caution": "Some of these results are doubtful; see the notes after them.", "structure": {"cell": {"a": 6.844, "c": 9.51}, "sites": [["Bi", "4f", "1/3", "2/3", 0.0252], ["Si", "6h", 0.2793, 0.0653, 0.25], ["O", "6h", 0.0565, 0.8102, 0.25], ["O", "12i", 0.0787, 0.6632, 0.6086]], "relaxed_in": "r²SCAN", "starting_structure": "a calculated one from the Materials Project"}, "values": {"binding_energy_from_the_valence_band_top_eV": 157.5, "binding_energy_shift_eV": 0.5, "initial_state_part_eV": -1.3, "screening_part_eV": 1.81, "counted_from": "the valence band's top", "reference_counted_from": "the Fermi level"}, "ground_state": {"method": "r²SCAN", "program": "our DFT code", "energy_above_hull_meV_per_atom": 3, "magnetic_order": "none"}, "notes_on_the_results": {"notes": ["In the supercell of the reference, bismuth, the hole raises the Fermi level by 0.3 eV, so these energies may all be too low by up to that much.", "The remaining notes are on the crystal's structure and ground state.", "Without spin–orbit coupling, a wide gap in r²SCAN of an oxide of Bi is typically within about 10% of the measured edge of absorption."]}, "run_times": {"this_property": ["Our DFT code, r²SCAN DFPT permittivity and Born charges with their ground state (28 atoms, 48 k-points, 48-point k-mesh for the density and further k-points of its own for the field's response): 13 s on 16 vCPUs (AMD EPYC).", "pydefect, image-charge correction: 1 s on 4 vCPUs (AMD EPYC).", "Its runs, timed or not, include those on its reference."]}}